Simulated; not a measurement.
{"formula": "Y3Co2Si7", "space_group": "Cmmm", "property": "relaxed structure and formation energy", "method": {"name": "r²SCAN", "program": "dft", "known_error": "On alloys and other crystals with few anions or none in our tests, it missed measured formation enthalpies by 0.05 eV per atom and volumes by 1.5% on average. Its competing phases and elements may have used any of our builds. Put on one zero, their energies agreed within 0.13 meV per atom in nine of ten, but about one magnetic run in fifty ended in another state."}, "notes": ["A learned potential took the relaxation's first steps, and DFT finished it. No distortion of lower symmetry was looked for, except any that an order of spins or orbitals brings, so the crystal may be unstable against one.", "The hull is built from a list of measured and predicted phases of these elements, in the same method. Most of those were relaxed by a learned potential and then loosely by DFT, which in a few left the potential's cell as it was.", "In our tests the cohesive energies of 22 transition metals missed by 0.4 eV per atom on average, and a compound carries its elements' errors in proportion.", "The states at the Fermi level are averaged over about 0.1 eV.", "A label such as Y1 counts that element's sites, in the structure's order.", "The formation energy is relative to hcp Y (ferromagnetic in r²SCAN, unlike the real metal; the moments lower that metal by about 40 meV per Y atom), ferromagnetic fcc Co (lower in r²SCAN than its usual form) and diamond Si.", "Our list of phases has no other structure of this formula, so none was compared.", "r²SCAN puts the magnetic metals Cr, Fe and Co too low in energy beside many of their compounds, so one that has been made can seem unstable, most of all where that element is among its competing phases. In our tests, the formation energies of CoSb, Co₂P, Zr₂Co, HfCo₂, FeGe, FeSi and Cr₃Si lay about 0.1 to 0.2 eV per atom above measured ones, but those of Pt's alloys with Cr or Fe (CrPt₃, FePt, FePt₃ and Fe₃Pt) lay about as far below."], "values": {"formation_energy_eV_per_atom": -0.629, "energy_above_hull_meV_per_atom": 47, "cohesive_energy_eV_per_atom": 5.17, "band_gap_eV": 0.0, "states_at_fermi_level_per_eV_per_atom": 0.46, "unenhanced_sommerfeld_coefficient_mJ_per_K2_per_mol_of_atoms": 1.09, "density_g_per_cm3": 4.89, "volume_Å3_per_atom": 16.46, "magnetic_order": "none", "dimensions_of_bonding": 3, "is_polar": false, "nearest_neighbours_Å": {"Co–Si": 2.21, "Y–Si": 2.84}, "neighbours": {"Y1": "12 Si (4 at 2.84, 4 at 2.96 and 4 at 2.98 Å) and 2 Co at 3.14 Å", "Y2": "10 Si at 2.98 to 3.09 Å and 4 Co at 3.16 Å", "Co": "5 Si (2 at 2.21, 2 at 2.24 and 1 at 2.26 Å) and 5 Y (1 at 3.14 and 4 at 3.16 Å)", "Si1": "4 Y at 2.84 Å and 8 Si (4 at 2.96 and 4 at 2.98 Å) [cuboctahedron]", "Si2": "1 Co at 2.26 Å, 2 Si at 2.45 Å and 6 Y (4 at 2.98 and 2 at 3.07 Å)", "Si3 and Si4": "2 Co at 2.21 to 2.24 Å (129° apart), 6 Si at 2.84 to 2.98 Å and 4 Y at 2.96 to 3.09 Å"}, "shortest_distances_of_other_pairs_Å": {"Y–Y": 3.77, "Co–Co": 3.99}, "lowest_mixture_of_other_formulas": [{"formula": "Y3Si5", "space_group": "P-62c", "share_of_atoms": 0.4, "formation_energy_eV_per_atom": -0.725, "structure_is_from": "our own calculations"}, {"formula": "YCo3Si6", "space_group": "P-3m1", "share_of_atoms": 0.333, "formation_energy_eV_per_atom": -0.557, "structure_is_from": "our own calculations"}, {"formula": "YCoSi2", "space_group": "Cmcm", "share_of_atoms": 0.267, "formation_energy_eV_per_atom": -0.749, "structure_is_from": "the Materials Project"}], "energy_above_that_mixture_meV_per_atom": 47}, "structure": {"cell": {"a": 3.986, "b": 24.469, "c": 4.05}, "sites": [["Y", "2a", 0, 0, 0], ["Y", "4j", 0, 0.3155, 0.5], ["Co", "4i", 0, 0.1284, 0], ["Si", "2c", 0.5, 0, 0.5], ["Si", "4i", 0, 0.221, 0], ["Si", "4i", 0, 0.4106, 0], ["Si", "4j", 0, 0.0894, 0.5]], "relaxed_in": "r²SCAN", "before_relaxation": {"source": "a calculated one from the Alexandria database", "space_group": "Cmmm", "cell": {"a": 3.999, "b": 24.553, "c": 4.071}, "sites": [["Y", "2a", 0, 0, 0], ["Y", "4j", 0, 0.3158, 0.5], ["Co", "4i", 0, 0.1285, 0], ["Si", "2c", 0.5, 0, 0.5], ["Si", "4i", 0, 0.221, 0], ["Si", "4i", 0, 0.4114, 0], ["Si", "4j", 0, 0.0887, 0.5]]}}, "notes_on_the_results": {"notes": ["The relaxed crystal is itself among the listed phases, one from Alexandria.", "No lower state came from starting with parallel or opposed spins."]}, "run_times": {"relaxation_and_ground_state": ["The learned potential PET-OMat, first guess at the structure, which DFT may not use (12 atoms): 11 s on 4 vCPUs (AMD EPYC).", "r²SCAN single point, 5 runs (12 atoms): from 10 s (243 k-points, light settings) to 13 s (270 k-points, light settings) on 4 vCPUs (AMD EPYC), summing to 60 s.", "r²SCAN single point, 9 runs: from 6 s (12 atoms, 243 k-points, spin-polarised, light settings) to 25 s (24 atoms, 144 k-points, spin-polarised, light settings) on 16 vCPUs (AMD EPYC), summing to 2.0 min.", "r²SCAN relaxation, 2 runs (12 atoms, 5 steps): 8 s (200 k-points) and 20 s (560 k-points) on 16 vCPUs (AMD EPYC).", "r²SCAN single point with band energies (12 atoms, 240 k-points, bands at 239 k-points): 13 s on 16 vCPUs (AMD EPYC).", "Together these used 47 vCPU-minutes."]}}